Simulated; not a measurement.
{"formula": "ZrTi7Ni5", "space_group": "Imm2", "property": "plasma frequency and Fermi velocity", "method": {"name": "r²SCAN", "program": "The DFT code and BoltzTraP2 26.3.1", "known_error": "In our tests on 28 metals, its plasma frequencies missed the measured ones by 13% in the median and were mostly too high, most of all in the magnets Fe and FeSn, at 1.7 and 2.6 times the measured."}, "notes": ["BoltzTraP2 interpolated the bands from 1245 irreducible k-points. The sums over the Fermi surface are at 300 K, without spin–orbit coupling. The plasma frequency is Drude's, unscreened. All electrons are taken to have one mean free path λ, which isn't calculated. Correlations that make electrons heavier are left out.", "These are the figures of the magnetic order that is given, and can change much with that order."], "caution": "The crystal's structure or ground state is in some doubt; see the notes after the results.", "structure": {"cell": {"a": 4.948, "b": 8.71, "c": 8.83}, "sites": [["Zr", "2a", 0, 0, 0], ["Ti", "2a", 0, 0, 0.3387], ["Ti", "2a", 0, 0, 0.6409], ["Ti", "2b", 0, 0.5, 0.279], ["Ti", "4d", 0, 0.2995, 0.5289], ["Ti", "4d", 0, 0.3481, 0.9944], ["Ni", "2b", 0, 0.5, 0.733], ["Ni", "8e", 0.2486, 0.2543, 0.263]], "relaxed_in": "r²SCAN", "starting_structure": "a calculated one from the Alexandria database"}, "values": {"plasma_frequency_eV": 1.9, "rms_fermi_velocity_1e5_m_per_s": 1.32, "resistivity_times_mean_free_path_1e-16_ohm_m2": 19.3, "lowest_plasma_frequency_eV": 1.76, "highest_plasma_frequency_eV": 2.04, "resistivity_times_mean_free_path_along_best_axis_1e-16_ohm_m2": 16.5, "resistivity_times_mean_free_path_along_worst_axis_1e-16_ohm_m2": 22.8, "spin_polarisation_of_current_percent": 2}, "ground_state": {"method": "r²SCAN", "program": "dft", "energy_above_hull_meV_per_atom": 64, "magnetic_order": "ferrimagnetic", "kind_of_order_is_decided_in_this_method": false}, "notes_on_the_results": {"notes": ["The plasma frequency is 2.04 eV along b, 1.90 along a and 1.76 along c, with a root mean square of 1.90.", "The resistivity times λ is 16.5 × 10⁻¹⁶ Ω m² along b, 19.6 along a and 22.8 along c, with a harmonic mean of 19.3.", "The mean plasma frequency is 1.33 eV for the spin of the positive moments and 1.36 eV for the spin of the negative moments, which add in squares. In these sums the two spins have 0.56 and 0.60 states per eV and atom, with root-mean-square velocities of 1.33 and 1.31 × 10⁵ m/s. With one relaxation time, the current's spin polarisation is 2%, in favour of the spin of the negative moments.", "The remaining notes are on the crystal's structure and ground state.", "DFT often gives a metal weak moments that the real one lacks, so this one's may not be real."]}, "run_times": {"this_property": ["r²SCAN single point with band energies, 9 runs (13 atoms, 500 k-points, spin-polarised): from 51 s (bands at 72 k-points) to 2.4 min (bands at 415 k-points) on 16 vCPUs, summing to 14 min.", "BoltzTraP2, band interpolation and Boltzmann transport, 4 runs (13 atoms): from 8 s (21 bands, 72 irreducible k-points) to 20 s (21 bands, 1,245 irreducible k-points) on 4 vCPUs (AMD EPYC), summing to 48 s.", "Together these used 3.7 vCPU-hours."]}}